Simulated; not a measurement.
{"film": "Mo", "face": "Mo(110)", "precursor": "MoOCl3", "co_reactants": ["O2", "NH3"], "about": "A calculated cycle of thermal atomic layer deposition (ALD), in growth on one face of the film itself, so it says nothing of nucleation on another material. Its values are calculated, and use a measurement only where they say so. The precursor and the process may never have been tried, and volatility wasn't calculated. * marks an adsorbed species, (g) a gas and (s) a solid. Formulas show which atoms are joined, and no multiple bonds.", "caveat": "In rev-vdW-DF2's tests of this slab with Cl, CO and an adatom, a finer k-mesh than the energies' moved an energy of adsorption by up to 0.03 eV (1.5%), a wider cell (where the site was the same) by 0.02 eV (0.8%), and more held layers by 0.02 eV (0.9%), where the percentages are of those energies' mean size.", "series": ["Thermal ALD on Mo(110) with O2 and then NH3, in which the metal's precursor changes", "Thermal ALD on Mo(110) from MoOCl3, in which the co-reactant changes", "Thermal ALD from MoOCl3 and O2 and then NH3, in which the film or its face changes"], "conditions": "MoOCl3 at 10 Pa for 2 s, then O2 at 100 Pa for 10 s, then NH3 at 100 Pa for 10 s, each followed by 5 s in vacuum. Single MoOCl3 units are in equilibrium with larger molecules, which are taken to land as such units with no barrier.", "method": {"slab": "The slab was cut from the crystal at rev-vdW-DF2's lattice (a = 3.149 Å), and is 6.7 Å thick, with its lowest 50% of atoms held.", "dft": "Plane-wave PAW DFT in our DFT code. Each adsorbed fragment and each step was calculated alone on a slab about 11 to 14 Å wide. Learned potentials proposed poses and paths, and rev-vdW-DF2 gave the structures and the adsorbates' harmonic vibrations. r²SCAN+rVV10, optB88-vdW and RPBE are single points on those. optB88-vdW is close kin to rev-vdW-DF2, so their agreement shows little. RPBE has no dispersion, and can leave a molecule unbound on those structures, which acts as a false barrier to its landing, so its kinetics means little for bulky precursors.", "network": "The steps were listed by rule: the loss of each ligand, the scissions of small fragments, chosen transfers of H and of ligands, and the ways to volatile products. A step outside that list may be faster. A metal complex or silane that any of our cycles doses is taken only in the pose in which it lands, even where a step makes it on the face. Some have a form that is lower by 0.2 to about 2 eV, so such a step can be far too slow.", "rates": "Harmonic transition-state theory, on the adsorbates' own modes less a saddle's lowest, with those under 50 cm⁻¹ raised to that, and ideal gases with their full entropy. There's no tunnelling, and equivalent paths count once. Diffusion and a molecule's landing in its adsorbed state are assumed to have no barrier. An atom joins or leaves a solid, with no barrier, as a bare adatom. On a flat face a lone one usually lies well above the solid, so the last ligand may leave more easily at a real step or island. A metal atom can also do so with one of the face's O, as at a kink, and in a further run with one halogen. Either can give etching, which may or may not be real. Where DFT's layers of a compound film's own elements, or of Al or Zn, gather into islands, atoms also pass straight between those and the solids, which can speed etching as well as growth, though a step's values are a lone adatom's. Other atoms first have to leave theirs.", "simulation": "Our own mean-field rate equations, with 15 sites a nm² and nothing fitted to measurements, ran from the clean face for up to 100 cycles. Residues can go on building up for thousands, so even a growth that isn't marked as still changing may later fall, or stop. By-products never return, one with a metal, Si or B but no C or H leaves no faster than its vapour pressure in that functional allows (where it isn't also a reactant, and the calculated solids and 100 Pa of O2 can make it up; RPBE's is often many powers of ten above the others', and can give false etching), and the face keeps its structure. In a cycle, residues stay on top and block the face, and a solid that their chemical potentials favour is only noted. The precursor was also run by itself, on the steps that all its cycles on this face share, and once more with its metal's carbides, nitrides, oxides and phosphides free to grow and one atomic layer of the film within reach. Any carbon of its own can also become graphite, with no barrier, in a third such run, and in no other. In those three its own O, and its N except on a nitride, are crowded as its other fragments are. No other solid has a surface of its own, so the model can miss the growth of an oxide that ends a real window. The cycles ended sooner only where they repeated exactly, or were very slow to integrate. Any others are marked as still changing if their deposit varied by over 5% plus 0.005 atoms a nm² in the last 30, unless they swing. A swing's mean can depend on the time steps. Bare foreign adatoms that are under 1e-20 a site name no solid, unless the face also holds islands of them, or bare carbon chains.", "crowding": "A fragment's binding weakens as in DFT's layers of it, or of one with the same two or more atoms other than H, and steeply beyond the densest, which a small cell can make too sharp for a large ligand. Any other, and NH3, is raised by the layer's spreading pressure times its van der Waals footprint, and if it's volatile by at most its binding. Any attraction in DFT's layers is left out, unless single atoms gather into islands. A gas with a calculated vapour pressure counts as volatile above 1e-4 Pa, a sharp switch that can itself start or stop the growth. Only this cycle's own layers lend their curves, so another cycle on this face may crowd the same fragment differently. A molecule that may lie on top of the layer takes almost no room, so one that evaporates slowly can pile up past a layer. A metal complex's saddle is raised as its reactants are, and any other by the mean of its two sides. There are no hydrogen bonds between unlike species, so NH3 and H2O are hindered too much. In 5678 of our rev-vdW-DF2 calculations of a fragment or a saddle in a layer of another, made after this rule was chosen, the mean rise was 0.52 eV, and 0.80 eV by this rule, whose mean error was 0.50 eV (77% of the rises' mean size). 40% of those layers were of O, CO, Cl or F, and 75% on pure metals. A full layer can jam, since a step's products need their whole size in it, which can give a false lack of growth. Growth can be very sensitive to those sizes: making one residue 7% smaller cut one cycle's a hundredfold, and giving fragments that differ only in H their own sizes, in place of one, moved some onsets by over 200 K, in several functionals alike. The model also assumes that H crowds only H, that bare metal atoms crowd only each other, that a co-reactant's own O, N, halogen, Si, B, Al or Zn species crowd only each other (but for O beside a halide or oxide precursor), and that all the rest crowd each other. In DFT's layers those groups do crowd each other. The assumption stands in for a real layer's defects and for reactions on top of it, so the groups' amounts can add up to more than a real face holds. One further run has a single group."}, "checks_against_measurements": ["This model missed our pass mark against published processes (70% of each outcome right, and temperatures within 50 K, better than guessing their median and 75% in order). So did an earlier version, whose cases guided its changes. It ran at its own doses, on flat faces, and is fitted to no case, but wasn't built blind to any. Growth counted, self-limited or not, at any temperature that the paper tried, unless one foreign solid stayed favoured. The figures are rev-vdW-DF2's. Its new cases are too few for a pass. Of 6 processes that grew the metal, it grew it in 3, but all of those are just old cases with one more dose. In 6 that grew an oxide or a nitride, it grew no metal, but nothing else either. For 7 precursors, its temperatures of decomposition were a mean 219 K from the published ones (42% of the absolute temperature; +162 K with its sign), or 120 K (23%; +40 K) if their carbon can become graphite, against 85 K for guessing their median. Many of the published ones are only upper bounds, and one is disputed. On the old cases, which are no test of the changes, it grew the metal in 19 of the 24 that did (RPBE in 4, and rev-vdW-DF2 in 2 if every adsorbate crowds every other), and wrongly in 3 of the 11 that didn't. It was off by 78 K (16%; +58 K) in 18 lowest reported temperatures of growth, against 47 K for guessing, and by 267 K (50%; +255 K) in 8 of decomposition, or 126 K (24%; +37 K) with graphite, against 86 K. Temperatures outside 50 to 650 °C count as those ends, and without graphite 9 of the 15 precursors didn't decompose below 650 °C. Most of the processes that grew the metal burn the ligands of Ru, Rh or Ir, and none confirms the model's growth from a chloride, or of a silicide or an aluminide.", "Against the tabulated enthalpies of 26 whole reactions of 12 precursors (halides, carbonyls and RuO₄), for each molecule of precursor, the mean absolute error was 1.57 eV (47% of the mean size) in rev-vdW-DF2, 1.59 (47%) in r²SCAN+rVV10, 1.94 (57%) in optB88-vdW and 1.76 (52%) in RPBE. Every one was too far uphill in every method, so the methods' spread doesn't show this error. VASP repeated three of them in all but RPBE, and was a further 0.05 to 0.36 eV uphill (2% to 13% of the error). In rev-vdW-DF2, 93 differences between them of over 0.3 eV (5.1 on average) were 15% off, and 95% had the right sign. So rev-vdW-DF2 missed our pass mark (0.5 eV and 15%). For 3 that burn two precursors' ligands, the mean absolute error was 5.53 eV (8.9% of the mean size) in rev-vdW-DF2, 4.46 (7.1%) in r²SCAN+rVV10, 5.67 (9.1%) in optB88-vdW and 4.88 (7.8%) in RPBE. So rev-vdW-DF2 missed our pass mark (the same).", "Against 15 barriers of small molecules on Ru, Rh, Ir and NiAl, derived from measurements (three are those of functionals that match molecular beams, one of them RPBE), the mean absolute error was 0.41 eV (46% of the mean size) in rev-vdW-DF2, 0.50 (55%) in r²SCAN+rVV10, 0.35 (39%) in optB88-vdW and 0.16 (18%) in RPBE. On average rev-vdW-DF2 put the 7 from the gas 0.56 eV (77%) too low, the 5 splittings on the surface 0.29 eV (31%) too low and the 3 recombinations 0.28 eV (22%) too high. In rev-vdW-DF2, 29 differences between them of over 0.2 eV (0.87 on average) were 58% off, and 86% had the right sign. So rev-vdW-DF2 missed our pass mark (0.2 eV and 25%, with differences under 50% off and 85% right in sign). RPBE met it. Trends between faces are barely tested. No measured case had a halogen, a precursor or a large ligand, or was on Mo or a silicide.", "Against 9 binding energies of H, O and small molecules on Ru, Rh and Ir, derived from measurements, the mean absolute error was 0.33 eV (29% of the mean size) in rev-vdW-DF2, 0.49 (43%) in r²SCAN+rVV10, 0.33 (29%) in optB88-vdW and 0.29 (25%) in RPBE. In rev-vdW-DF2, all of them were too strong. RPBE's error is mostly that of NH₃ and two alkanes, which it binds too weakly or not at all. In rev-vdW-DF2, 7 differences between them of over 0.2 eV (0.61 on average) were 25% off, and 100% had the right sign. So rev-vdW-DF2 missed our pass mark (0.2 eV and 25%, with differences under 50% off and 85% right in sign). Trends between faces are barely tested. No measured case had a halogen, a precursor or a large ligand, or was on Mo or a compound."], "this_network": {"fragments": 36, "steps": {"with a saddle": 49, "with no saddle on their lowest proposed path": 4, "with an estimated top": 4, "dropped, since a fragment of theirs falls apart by itself": 2, "left out for want of a value": 1}, "layers": 9, "left_out": ["MoCl* + H* → Mo* + HCl*"]}, "how_steps_are_given": "Each functional's list is the reaction energy and the barrier (electronic, in eV), and log10 of the rate constant per second at 200, 300 and 400 °C. All are for the bare face, and count from reactants that lie apart, so crowding changes them. A rate is the constant times each reactant's coverage, and a landing's is for one site at its dose's pressure. The bonds and the prefactor are rev-vdW-DF2's, and the prefactor goes with the electronic barrier at 300 °C. The lists of fastest steps rank only scissions, chosen transfers and desorption, and not additions or most other reverse steps, which may be faster.", "cycle": {"simulation": "rev-vdW-DF2's at 400 °C", "outcome": "no growth of Mo, with solid MoO2 favoured", "route": "A closed route for one unit of film, which doesn't run at any useful rate. It's pieced together from the commonest steps in any of that simulation's cycles, with a preference for taking up a co-reactant and for ordinary by-products. On balance this route takes up no O2.", "net": {"reaction": "MoOCl3(g) + NH3(g) → Mo(s) + 1/2 N2(g) + 1/2 O2(g) + 3 HCl(g)", "electronic energy, and free energy at 200, 300 and 400 °C with each gas at 1 bar, in eV": {"rev-vdW-DF2": [3.69, 2.33, 2.11, 1.89], "r²SCAN+rVV10": [3.95, 2.59, 2.37, 2.15], "optB88-vdW": [3.91, 2.56, 2.33, 2.11], "RPBE": [3.81, 2.45, 2.23, 2.01]}, "agreement": "The functionals agree on the sign at 300 °C, where they differ by up to 0.26 eV, or 12% of its mean size.", "by_other_methods": {"about": "Enthalpy at 298 K, partly from measurement. The gases and the solid's free atoms are in each method, in Gaussians, with rev-vdW-DF2's vibrations. The atoms condense by their elements' measured enthalpies of sublimation (CRC Handbook, 2000), and a compound forms from its elements in rev-vdW-DF2. It has no spin–orbit coupling, whose lowering of a heavy atom would put deposition further downhill. No rate or simulation uses it. Against the tabulated enthalpies of 12 reductions of gaseous halides and oxides by H₂, the mean absolute error was 0.46 eV (20% of the mean size) in ωB97M-V, 0.55 (23%) in ωB97M(2) and 0.35 (15%) in CCSD(T). So ωB97M-V missed our pass mark (0.5 eV and 15%). On the 26 reactions by which the slabs' methods were checked, the mean absolute error was 0.72 eV (21% of the mean size) in ωB97M-V, 0.85 (25%) in ωB97M(2) and 0.32 (9.4%) in CCSD(T). On the 3 that burn ligands, the mean absolute error was 1.68 eV (2.7% of the mean size) in ωB97M-V, 1.68 (2.7%) in ωB97M(2) and 0.32 (2.1%) in CCSD(T) (on the 1 that gave a value). No scored case had Rh or Ir.", "enthalpy_at_25_°C_eV": {"CCSD(T)": 2.29, "ωB97M-V": 2.14, "ωB97M(2)": 2.67}}}, "doses": [{"dose": "MoOCl3", "sum": "MoOCl3(g) + 3 H* → Mo(s) + 3 HCl(g) + O*", "steps": [{"step": "MoOCl3(g) → MoOCl3*", "rev-vdW-DF2": [-5.36, 0.0, 3.7, 3.7, 3.7], "r²SCAN+rVV10": [-5.81, 0.0, 3.7, 3.7, 3.7], "optB88-vdW": [-5.28, 0.0, 3.7, 3.7, 3.7], "RPBE": [-3.18, 0.0, 3.7, 3.7, 3.7]}, {"step": "MoOCl3* → MoOCl2* + Cl*, with no saddle by assumption", "note": "Many starts of MoOCl3* fell apart as they relaxed on the learned potential PET-MAD, so the simulation lets it split and rejoin with no saddle, beside any path that has one. DFT didn't test that.", "reaction_energy_eV": {"rev-vdW-DF2": -0.36, "r²SCAN+rVV10": -0.29, "optB88-vdW": -0.4, "RPBE": -0.56}}, {"step": "MoOCl2* → MoCl2* + O*", "rev-vdW-DF2": [-0.74, 0.19, 10.3, 10.6, 10.9], "r²SCAN+rVV10": [-0.73, 0.15, 10.7, 11.0, 11.2], "optB88-vdW": [-0.75, 0.19, 10.3, 10.6, 10.9], "RPBE": [-0.85, 0.04, 11.9, 11.9, 12.0], "bonds_at_the_saddle": "Mo–O 2.53 Å", "log10_prefactor": 12.3}, {"step": "MoCl2* → MoCl* + Cl*", "rev-vdW-DF2": [0.04, 0.38, 8.8, 9.5, 10.0], "r²SCAN+rVV10": [-0.01, 0.35, 9.1, 9.8, 10.2], "optB88-vdW": [0.06, 0.4, 8.6, 9.3, 9.9], "RPBE": [0.11, 0.49, 7.7, 8.6, 9.2], "bonds_at_the_saddle": "Mo–Cl 2.88 Å", "log10_prefactor": 12.8}, {"step": "MoCl* → Mo* + Cl*", "rev-vdW-DF2": [-0.3, 0.09, 11.7, 11.9, 12.0], "r²SCAN+rVV10": [-0.32, 0.08, 11.8, 12.0, 12.1], "optB88-vdW": [-0.28, 0.09, 11.7, 11.9, 12.0], "RPBE": [-0.19, 0.14, 11.2, 11.5, 11.6], "bonds_at_the_saddle": "Mo–Cl 2.72 Å", "log10_prefactor": 12.7}, {"step": "Mo* → Mo(s)", "reaction_energy_eV": {"rev-vdW-DF2": -1.12, "r²SCAN+rVV10": -1.18, "optB88-vdW": -1.03, "RPBE": -0.99}}, {"step": "H* + O* → OH*", "times": "3", "rev-vdW-DF2": [1.12, 1.76, -4.9, -1.6, 0.7], "r²SCAN+rVV10": [1.17, 1.86, -5.9, -2.5, 0.0], "optB88-vdW": [1.12, 1.82, -5.4, -2.1, 0.3], "RPBE": [1.11, 1.74, -4.6, -1.4, 0.8], "bonds_at_the_saddle": "O–H 1.16 Å", "log10_prefactor": 13.9}, {"step": "Cl* + OH* → HCl* + O*", "times": "3", "note": "Its lowest proposed path had no saddle. Any further barrier is the height of a pose on that path over the lowest one.", "rev-vdW-DF2": [1.37, 1.37, 1.0, 3.4, 5.0], "r²SCAN+rVV10": [1.51, 1.51, -0.5, 2.2, 4.0], "optB88-vdW": [1.35, 1.35, 1.2, 3.6, 5.2], "RPBE": [1.16, 1.16, 2.9, 4.9, 6.3], "log10_prefactor": 15.4}, {"step": "HCl* → HCl(g)", "times": "3", "rev-vdW-DF2": [0.36, 0.36, 10.5, 11.1, 11.4], "r²SCAN+rVV10": [0.43, 0.43, 9.8, 10.4, 10.9], "optB88-vdW": [0.37, 0.37, 10.4, 11.0, 11.3], "RPBE": [-0.06, 0.0, 13.0, 13.1, 13.1], "log10_prefactor": 14.2}]}, {"dose": "O2", "sum": "O* → 1/2 O2(g)", "steps": [{"step": "2 O* → O2*, with no saddle by assumption", "times": "1/2", "note": "Many starts of O2* fell apart as they relaxed on the learned potential PET-MAD, so the simulation lets it split and rejoin with no saddle, beside any path that has one. DFT didn't test that.", "reaction_energy_eV": {"rev-vdW-DF2": 6.85, "r²SCAN+rVV10": 7.38, "optB88-vdW": 6.89, "RPBE": 6.29}}, {"step": "O2* → O2(g)", "times": "1/2", "rev-vdW-DF2": [1.65, 1.65, -1.2, 1.7, 3.7], "r²SCAN+rVV10": [1.42, 1.42, 1.2, 3.7, 5.4], "optB88-vdW": [1.7, 1.7, -1.8, 1.2, 3.3], "RPBE": [1.24, 1.24, 3.1, 5.3, 6.8], "log10_prefactor": 16.2}]}, {"dose": "NH3", "sum": "NH3(g) → 1/2 N2(g) + 3 H*", "steps": [{"step": "NH3(g) → NH3*", "rev-vdW-DF2": [-1.12, 0.0, 5.3, 5.2, 5.2], "r²SCAN+rVV10": [-1.21, 0.0, 5.3, 5.2, 5.2], "optB88-vdW": [-1.12, 0.0, 5.3, 5.2, 5.2], "RPBE": [-0.67, 0.0, 5.3, 5.2, 5.2]}, {"step": "NH3* → NH2* + H*", "rev-vdW-DF2": [-0.83, 0.76, 5.8, 6.9, 7.7], "r²SCAN+rVV10": [-0.9, 0.78, 5.7, 6.8, 7.6], "optB88-vdW": [-0.82, 0.82, 5.2, 6.4, 7.3], "RPBE": [-0.65, 0.92, 4.1, 5.5, 6.5], "bonds_at_the_saddle": "N–H 1.33 Å", "log10_prefactor": 13.6}, {"step": "NH2* → NH* + H*", "rev-vdW-DF2": [-0.92, 0.52, 9.3, 10.0, 10.5], "r²SCAN+rVV10": [-1.03, 0.5, 9.5, 10.1, 10.6], "optB88-vdW": [-0.89, 0.59, 8.5, 9.3, 9.9], "RPBE": [-0.81, 0.62, 8.2, 9.1, 9.7], "bonds_at_the_saddle": "N–H 1.27 Å", "log10_prefactor": 14.5}, {"step": "NH* → H* + N*", "rev-vdW-DF2": [-0.2, 1.16, 2.6, 4.5, 5.9], "r²SCAN+rVV10": [-0.25, 1.21, 2.1, 4.1, 5.5], "optB88-vdW": [-0.2, 1.22, 2.0, 4.0, 5.4], "RPBE": [-0.2, 1.19, 2.4, 4.3, 5.7], "bonds_at_the_saddle": "N–H 1.30 Å", "log10_prefactor": 14.8}, {"step": "2 N* → N2*", "times": "1/2", "rev-vdW-DF2": [1.97, 2.59, -13.7, -8.9, -5.6], "r²SCAN+rVV10": [2.1, 2.78, -15.8, -10.7, -7.0], "optB88-vdW": [2.07, 2.63, -14.1, -9.3, -5.8], "RPBE": [2.01, 2.6, -13.8, -9.0, -5.6], "bonds_at_the_saddle": "N–N 1.82 Å", "log10_prefactor": 13.8}, {"step": "N2* → N2(g)", "times": "1/2", "rev-vdW-DF2": [1.61, 1.61, -0.6, 2.4, 4.4], "r²SCAN+rVV10": [1.8, 1.8, -2.6, 0.7, 3.0], "optB88-vdW": [1.5, 1.5, 0.6, 3.3, 5.2], "RPBE": [0.78, 0.78, 8.3, 9.7, 10.6], "log10_prefactor": 16.5}]}]}, "competing_reactions": {"fastest_steps_of_each_reactant_and_ligand": {"MoOCl3*": [{"step": "MoOCl3* → MoOCl2* + Cl*, with no saddle by assumption", "values": "as above"}, {"step": "MoOCl3* → MoOCl2* + Cl*", "rev-vdW-DF2": [-0.36, 0.2, 10.3, 10.6, 10.9], "r²SCAN+rVV10": [-0.29, 0.24, 9.9, 10.3, 10.6], "optB88-vdW": [-0.4, 0.18, 10.5, 10.9, 11.1], "RPBE": [-0.56, 0.17, 10.6, 10.9, 11.1], "bonds_at_the_saddle": "Mo–Cl 3.12 Å", "log10_prefactor": 12.4}, {"step": "MoOCl3* → MoCl3* + O*", "note": "In DFT further bonds parted beyond its top.", "rev-vdW-DF2": [0.12, 0.57, 6.6, 7.6, 8.4], "r²SCAN+rVV10": [0.18, 0.62, 6.0, 7.2, 8.0], "optB88-vdW": [0.08, 0.53, 7.0, 8.0, 8.7], "RPBE": [-0.21, 0.46, 7.8, 8.6, 9.2], "bonds_at_the_saddle": "Mo–O 2.72 Å", "log10_prefactor": 12.6}, {"step": "MoOCl3* → MoOCl3(g)", "rev-vdW-DF2": [5.36, 5.36, -37.1, -27.3, -20.4], "r²SCAN+rVV10": [5.81, 5.81, -41.9, -31.3, -23.8], "optB88-vdW": [5.28, 5.28, -36.2, -26.6, -19.8], "RPBE": [3.18, 3.18, -13.8, -8.1, -4.1], "log10_prefactor": 19.8}], "O2*": [{"step": "O2* → 2 O*", "rev-vdW-DF2": [-6.85, 0.08, 11.6, 11.7, 11.8], "r²SCAN+rVV10": [-7.38, 0.05, 11.9, 12.0, 12.1], "optB88-vdW": [-6.89, 0.08, 11.6, 11.8, 11.9], "RPBE": [-6.29, 0.14, 11.0, 11.2, 11.4], "bonds_at_the_saddle": "O–O 1.30 Å", "log10_prefactor": 12.4}, {"step": "O2* → O2(g)", "values": "as above"}], "NH3*": [{"step": "NH3* + N* → NH2* + NH*", "rev-vdW-DF2": [-0.63, 0.58, 7.3, 8.1, 8.7], "r²SCAN+rVV10": [-0.65, 0.62, 7.0, 7.8, 8.4], "optB88-vdW": [-0.62, 0.6, 7.1, 7.9, 8.5], "RPBE": [-0.45, 0.7, 6.1, 7.1, 7.8], "bonds_at_the_saddle": "N–H 1.22 Å, N–H 1.45 Å", "log10_prefactor": 13.2}, {"step": "NH3* → NH2* + H*", "values": "as above"}, {"step": "NH3* → NH3(g)", "rev-vdW-DF2": [1.12, 1.12, 4.3, 6.2, 7.5], "r²SCAN+rVV10": [1.21, 1.21, 3.3, 5.4, 6.8], "optB88-vdW": [1.12, 1.12, 4.3, 6.2, 7.4], "RPBE": [0.67, 0.67, 9.1, 10.2, 10.8], "log10_prefactor": 16.0}]}, "the_precursor_alone": {"about": "One dose and purge of the precursor on the clean face at 400 °C, in rev-vdW-DF2's simulation.", "gases_given_off_less_taken_up_per_nm2": {"MoOCl3(g)": -42000, "MoCl4(g)": 21000, "MoO2Cl2(g)": 21000, "MoOCl4(g)": 1.0, "MoOCl2(g)": 0.3, "MoCl3(g)": 0.089}, "left_on_each_nm2": {"O*": 8.6, "Cl*": 4.0}, "doubt": "For its gases to leave at 400 °C, the model's crowding has to weaken their binding: MoCl4's by at least 3.1 eV, MoO2Cl2's by at least 2.4 eV, MoOCl4's by at least 3.6 eV and MoOCl2's by at least 2.4 eV. On a real face they may stay, or react in another way.", "one_of_its_routes": "MoOCl3(g) → 1/2 MoCl4(g) + 1/2 MoO2Cl2(g)", "steps": [{"step": "MoOCl3(g) → MoOCl3*", "values": "as above"}, {"step": "MoOCl3* → MoOCl2* + Cl*, with no saddle by assumption", "times": "1/2", "values": "as above"}, {"step": "MoOCl3* + Cl* → MoOCl4*", "times": "1/2", "rev-vdW-DF2": [1.06, 1.06, 1.4, 3.3, 4.7], "r²SCAN+rVV10": [1.11, 1.11, 0.9, 3.0, 4.4], "optB88-vdW": [1.06, 1.06, 1.3, 3.3, 4.7], "RPBE": [0.89, 0.89, 3.2, 4.9, 6.0], "bonds_at_the_saddle": "Mo–Cl 2.58 Å", "log10_prefactor": 12.7}, {"step": "MoOCl4* → MoCl4* + O*", "times": "1/2", "note": "In DFT further bonds parted beyond its top.", "rev-vdW-DF2": [-1.16, 0.16, 10.8, 11.0, 11.2], "r²SCAN+rVV10": [-1.18, 0.18, 10.5, 10.8, 11.0], "optB88-vdW": [-1.22, 0.12, 11.1, 11.4, 11.5], "RPBE": [-1.12, 0.12, 11.1, 11.3, 11.5], "bonds_at_the_saddle": "Mo–O 2.56 Å", "log10_prefactor": 12.4}, {"step": "MoCl4* → MoCl4(g)", "times": "1/2", "rev-vdW-DF2": [5.74, 5.74, -42.1, -31.6, -24.3], "r²SCAN+rVV10": [5.91, 5.91, -43.9, -33.1, -25.5], "optB88-vdW": [5.64, 5.64, -41.0, -30.7, -23.5], "RPBE": [3.59, 3.59, -19.2, -12.7, -8.2], "log10_prefactor": 18.9}, {"step": "MoOCl2* + O* → MoO2Cl2*", "times": "1/2", "note": "In DFT further bonds parted beyond its top.", "rev-vdW-DF2": [0.33, 0.62, 5.9, 7.1, 7.9], "r²SCAN+rVV10": [0.31, 0.66, 5.4, 6.7, 7.5], "optB88-vdW": [0.39, 0.61, 6.0, 7.1, 7.9], "RPBE": [0.53, 0.61, 6.0, 7.1, 7.9], "bonds_at_the_saddle": "Mo–O 2.79 Å", "log10_prefactor": 12.5}, {"step": "MoO2Cl2* → MoO2Cl2(g)", "times": "1/2", "rev-vdW-DF2": [4.99, 4.99, -34.5, -25.3, -18.9], "r²SCAN+rVV10": [5.57, 5.57, -40.6, -30.4, -23.3], "optB88-vdW": [4.94, 4.94, -33.9, -24.9, -18.6], "RPBE": [2.88, 2.88, -12.0, -6.7, -3.1], "log10_prefactor": 18.6}]}, "by_thermodynamics": {"about": "Each reactant's most favourable overall reaction by itself or with the film, whatever its rate, among the calculated solids and this network's gases, by rev-vdW-DF2's free energy at 300 °C.", "MoOCl3": {"reaction": "Mo(s) + MoOCl3(g) → 3/2 MoCl2(s) + 1/2 MoO2(s)", "electronic energy, and free energy at 200, 300 and 400 °C with each gas at 1 bar, in eV": {"rev-vdW-DF2": [-2.56, -1.25, -0.99, -0.74], "r²SCAN+rVV10": [-2.8, -1.49, -1.23, -0.97], "optB88-vdW": [-2.76, -1.45, -1.2, -0.94], "RPBE": [-0.93, 0.38, 0.64, 0.9]}, "agreement": "The functionals disagree on the sign at 300 °C, where they differ by up to 1.87 eV, or 184% of its mean size."}, "O2": {"reaction": "Mo(s) + O2(g) → MoO2(s)", "electronic energy, and free energy at 200, 300 and 400 °C with each gas at 1 bar, in eV": {"rev-vdW-DF2": [-6.27, -5.32, -5.13, -4.94], "r²SCAN+rVV10": [-6.48, -5.53, -5.34, -5.15], "optB88-vdW": [-6.56, -5.61, -5.42, -5.23], "RPBE": [-5.19, -4.23, -4.04, -3.86]}, "agreement": "The functionals agree on the sign at 300 °C, where they differ by up to 1.38 eV, or 28% of its mean size."}, "NH3": {"reaction": "2 Mo(s) + NH3(g) → Mo2N(s) + 3/2 H2(g)", "electronic energy, and free energy at 200, 300 and 400 °C with each gas at 1 bar, in eV": {"rev-vdW-DF2": [-0.29, -0.78, -0.82, -0.86], "r²SCAN+rVV10": [-0.12, -0.61, -0.64, -0.69], "optB88-vdW": [-0.35, -0.84, -0.88, -0.92], "RPBE": [0.37, -0.12, -0.16, -0.2]}, "agreement": "The functionals agree on the sign at 300 °C, where they differ by up to 0.72 eV, or 115% of its mean size."}}, "decomposition_in_the_gas": {"method": "Single points in Gaussian bases in our DFT code, on PBE0-D3(BJ) structures, for the single steps that a search with the learned potential OrbMol-v2 found likeliest. Saddles have transition-state theory's rates, and bonds that break without one a ceiling, from rejoining at every collision. The rates are for 10 Pa of the vapour in 100 Pa of N2, and are forward ones alone, so less is lost where the products rejoin. Surfaces, chains and routes of several steps aren't counted, and can be far faster. Against 5 measured rates of silanes' and aluminium alkyls' eliminations at high pressure, the rates were off by a mean factor of 18.1 in ωB97M-V, 19.8 in PBE0-D3(BJ) and 86.0 in r²SCAN-D4. As free-energy barriers, in ωB97M-V, 8 differences between them of over 0.2 eV (0.68 on average) were 29% off, and 100% had the right sign. So ωB97M-V missed our pass mark (tenfold, with differences under 50% off and 85% right in sign). No transition metal's rate was checked, nor the slowing at low pressure. These rates aren't in the simulation.", "MoOCl3": {"fastest_at_400_°C": "MoOCl3 → MoOCl2 + Cl", "doubts": ["Some of these results are doubtful; see the notes after them."], "log10 of a ceiling on the calculated channels' forward rate per second at 200, 300 and 400 °C": {"ωB97M-V": [-18.6, -13.0, -9.1], "PBE0-D3(BJ)": [-19.8, -13.9, -9.9], "r²SCAN-D4": [-22.2, -15.8, -11.4], "ωB97M(2)": [-19.8, -13.9, -9.8], "CCSD(T)": [-18.5, -12.8, -9.0]}, "notes_on_the_results": {"doubts": ["The splitting of Mo2O2Cl6 isn't counted as decomposition. In ωB97M-V, 31.3% of the formula units in 10 Pa are single MoOCl3 at 100 °C, and 100% at 400 °C. The total lacks their reactions with each other, and the oligomers' own channels."]}}, "O2": {"fastest_at_400_°C": "O2 → 2 O", "log10 of a ceiling on the calculated channels' forward rate per second at 200, 300 and 400 °C": {"ωB97M-V": [-48.3, -38.7, -32.0], "PBE0-D3(BJ)": [-49.1, -39.4, -32.5], "r²SCAN-D4": [-51.4, -41.2, -34.1], "ωB97M(2)": [-47.9, -38.4, -31.7], "CCSD(T)": [-45.8, -36.6, -30.2]}}, "NH3": {"fastest_at_400_°C": "NH3 → NH2 + H", "log10 of a ceiling on the calculated channels' forward rate per second at 200, 300 and 400 °C": {"ωB97M-V": [-38.2, -29.6, -23.6], "PBE0-D3(BJ)": [-36.8, -28.6, -22.7], "r²SCAN-D4": [-36.3, -28.1, -22.3], "ωB97M(2)": [-38.4, -29.8, -23.8], "CCSD(T)": [-37.9, -29.4, -23.5]}}}}, "simulated_growth": {"about": "Simulated every 25 °C. Growth is the metal's atoms a nm² in the last cycle, and counts from 0.15. It's unlimited, as in chemical vapour deposition, if it's over 30 or if a dose of the precursor by itself still deposits over a quarter as much after 200 to 1,900 s of it, on the shared steps, which lack any traps or routes that this cycle's add. That deposit may then still be changing, by tenfold or more. What one reactant deposits otherwise is named at about that share, and etching is a net loss of the metal. Such rates assume an endless supply of gas. Self-limited growth needn't be saturated, since the cycle may clear the residues that stop a reactant by itself. A window is where growth is self-limited, the metal's share of the deposit is within 9 at.% of the film's, the precursor doesn't go on depositing with its residues, and no foreign solid is named. One is named only if it's favoured at the end of every dose (in unlimited growth, of the precursor's), among the elements and the incomplete set of compounds, nearly all binary, that were calculated. The face also has to hold over one atom a nm² of each of its foreign elements, even if only in whole ligands, so a solid may be favoured within a window too. Of several, the one that gains most for each of its atoms is named, though another may be more stable. All four functionals put every checked deposition from a halide, a carbonyl or RuO4 too far uphill, by about half of its enthalpy's mean size, so a lack of growth, or etching, may be false even where they agree.", "doubt": "MoCl3 or MoCl4 or MoOCl2 leaves as fast as its vapour pressure in the model allows at 50 to 150 and 350 to 375 °C in optB88-vdW. That rate is an upper bound, and the pressure can be several powers of ten off, so any etching, onset or end of growth there is unsure. Near or below the simulated amounts of O*, DFT's layers rebuild the face or react, so their saturation is unsure, and a real face may go on reacting.", "rev-vdW-DF2": {"outcomes": {"50 to 650 °C": "no growth of Mo, with solid MoO2 favoured"}, "°C": [100, 150, 200, 250, 300, 350, 400], "Mo in a cycle": [0, 0, 0, 0, 0, 0, 0], "Mo from the precursor alone": [0, 0, 0.0059, 0.13, 0.14, 0.14, 0.18], "at_400_°C_where_the_cycles_give_no_growth": {"left_on_each_nm2": {"O*": 15, "N*": 8.7}}}, "r²SCAN+rVV10": {"outcomes": {"50 to 650 °C": "no growth of Mo, with solid MoO2 favoured"}, "°C": [100, 150, 200, 250, 300, 350, 400], "Mo in a cycle": [0, 0, 0, 0, 0, 0, 0], "Mo from the precursor alone": [0, 0, 0, 0, 0, 0, 0], "at_400_°C_where_the_cycles_give_no_growth": {"left_on_each_nm2": {"O*": 15, "N*": 10}}}, "optB88-vdW": {"outcomes": {"50 to 650 °C": "no growth of Mo, with solid MoO2 favoured"}, "°C": [100, 150, 200, 250, 300, 350, 400], "Mo in a cycle": [0, 0, 0, 0, 0, 0, 0], "Mo from the precursor alone": [0, 0.0054, 0.0056, 0.067, 0.069, 0.081, 0.076], "at_400_°C_where_the_cycles_give_no_growth": {"left_on_each_nm2": {"O*": 16, "N*": 8.1}}}, "RPBE": {"outcomes": {"50 to 650 °C": "no growth of Mo, with solid Mo4O11 favoured"}, "°C": [100, 150, 200, 250, 300, 350, 400], "Mo in a cycle": [0, 0, 0, 0, 0, 0, 0], "Mo from the precursor alone": [0, 0, 0, 0, 0, 0, -2.0], "at_400_°C_where_the_cycles_give_no_growth": {"left_on_each_nm2": {"O*": 14, "N*": 7.8}}}, "rev-vdW-DF2, if every adsorbate crowds every other": {"50 to 650 °C": "no growth of Mo, with solid MoO2 favoured"}, "rev-vdW-DF2, if a metal atom can join or leave the film with one halogen, as at a kink": {"50 to 650 °C": "no growth of Mo, with solid MoO2 favoured"}}, "one_simulated_cycle": {"about": "Cycle 3 of rev-vdW-DF2's simulation at 400 °C, on each nm². Only the largest amounts are given.", "doses": [{"dose": "MoOCl3", "gases_given_off_less_taken_up": {"N2(g)": 0.18, "O2(g)": 0.0087}, "left_after_its_purge": {"O*": 15, "N*": 8.3}}, {"dose": "O2", "gases_given_off_less_taken_up": {"N2(g)": 0.12, "O2(g)": -0.049}, "left_after_its_purge": {"O*": 15, "N*": 8.1}}, {"dose": "NH3", "gases_given_off_less_taken_up": {"H2(g)": 2.7, "NH3(g)": -1.8, "N2(g)": 0.61, "O2(g)": 0.04}, "left_after_its_purge": {"O*": 15, "N*": 8.7}}]}, "simulated_window_up_to_400_°C": {"rev-vdW-DF2": "none", "r²SCAN+rVV10": "none", "optB88-vdW": "none", "RPBE": "none", "agreement": "No functional has one.", "rev-vdW-DF2, if every adsorbate crowds every other": "none", "rev-vdW-DF2, if the steps whose tops weren't found have no barrier": "none", "rev-vdW-DF2, if a metal atom can join or leave the film with one halogen, as at a kink": "none"}}